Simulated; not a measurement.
{"formula": "VMoPd4", "space_group": "Pmmm", "property": "Bader charges", "method": {"name": "r²SCAN, with Bader's analysis of the density", "program": "our DFT code", "known_error": "In our tests on over 100 crystals, our DFT code's and VASP's mean charges of an element differed by 0.01 e in the median, and by about 0.3 e at most, in perchlorates, where our DFT code's match a calculation with all the electrons."}, "notes": ["Sites are numbered by element in the order of the structure's list, and are given only where an element's atoms differ by 0.05 e or more.", "A Bader charge is not an oxidation state: in a salt it's usually smaller, and in an alloy it also counts how the atoms share the space.", "Our own script averages the atoms' charges, and gives any maximum of the density on a bond between two like atoms of a non-metal or metalloid to those atoms.", "Electrons between the atoms, as in an electride, count as an atom's unless the density has a maximum there.", "The remaining notes are on the crystal's structure and ground state.", "r²SCAN can give a metal moments that are too large, or that the real one lacks, and can choose the wrong order."], "structure": {"cell": {"a": 2.745, "b": 3.883, "c": 8.223}, "sites": [["V", "1a", 0, 0, 0], ["Mo", "1h", 0.5, 0.5, 0.5], ["Pd", "2q", 0, 0, 0.334], ["Pd", "2t", 0.5, 0.5, 0.1636]], "relaxed_in": "r²SCAN", "starting_structure": "a calculated one from the Open Quantum Materials Database"}, "values": {"mean_charges_e": {"V": 1.14, "Mo": 0.87, "Pd": -0.5}, "charges_of_unlike_sites_e": {"Pd1": -0.46, "Pd2": -0.55}, "mean_basin_volumes_Å3": {"V": 10.5, "Mo": 13.6, "Pd": 15.9}}, "ground_state": {"method": "r²SCAN", "program": "our DFT code", "energy_above_hull_meV_per_atom": 10, "magnetic_order": "antiferromagnetic"}, "run_times": {"this_property": ["Our DFT code, r²SCAN single point with Bader charges (24 atoms, 384 k-points, spin-polarised): 2.6 min on 16 vCPUs (AMD EPYC)."]}}